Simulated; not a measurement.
{"formula": "Ni3Pt7", "space_group": "P-1", "property": "electric field gradients and quadrupole couplings", "method": {"name": "r²SCAN", "program": "our DFT code", "known_error": "These runs use our DFT code's usual PAW data, as the ground state did."}, "notes": ["The gradients are for atoms at rest. Vzz is the tensor's principal value of largest size. A coupling is the size of eQVzz/h, for the isotope's tabulated quadrupole moment Q (Stone, IAEA, INDC(NDS)-0833, 2021). A site's number counts its element's sites in the structure's order.", "Spin–orbit coupling is left out, which can move the gradients at and beside Pt. In our tests it moved some heavy elements' by next to nothing, and Bi's in Bi₂Se₃ by over half.", "The gradients are those of the magnetic state, whose order, uneven filling of the orbitals or slight distortion can give a site a gradient or an asymmetry that the structure's symmetry forbids. Where it makes a site's atoms differ, the largest is given. An NQR line leaves out the hyperfine field of that order, which would split it.", "The remaining notes are on the crystal's structure and ground state.", "r²SCAN can give a metal moments that are too large, or that the real one lacks, and can choose the wrong order."], "caution": "Some of these results are doubtful; see the notes after them.", "values": {"sites": {"Ni1": {"Vzz_1e21_V_per_m2": 2.04, "asymmetry": 0.52, "isotope": "61Ni", "quadrupole_coupling_size_MHz": 7.99, "highest_NQR_line_MHz": 4.17}, "Ni2": {"Vzz_1e21_V_per_m2": 2.91, "asymmetry": 0.69, "isotope": "61Ni", "quadrupole_coupling_size_MHz": 11.4, "highest_NQR_line_MHz": 6.13}, "Ni3": {"Vzz_1e21_V_per_m2": 2.66, "asymmetry": 0.57, "isotope": "61Ni", "quadrupole_coupling_size_MHz": 10.4, "highest_NQR_line_MHz": 5.48}, "Pt1": {"Vzz_1e21_V_per_m2": -1.78, "asymmetry": 0.86, "Vzz_axis": "at 65° to its shortest bond (to Ni)"}, "Pt2": {"Vzz_1e21_V_per_m2": 2.12, "asymmetry": 0.77, "Vzz_axis": "at 58° to its shortest bond (to Ni)"}, "Pt3": {"Vzz_1e21_V_per_m2": 2.41, "asymmetry": 0.98}, "Pt4": {"Vzz_1e21_V_per_m2": -0.98, "asymmetry": 0.56, "Vzz_axis": "at 71° to its shortest bond (to Ni)"}, "Pt5": {"Vzz_1e21_V_per_m2": 3.93, "asymmetry": 0.34, "Vzz_axis": "at 53° to its shortest bond (to Ni)"}, "Pt6": {"Vzz_1e21_V_per_m2": -2.07, "asymmetry": 0.48, "Vzz_axis": "at 69° to its shortest bond (to Ni)"}, "Pt7": {"Vzz_1e21_V_per_m2": -3.55, "asymmetry": 0.79, "Vzz_axis": "at 87° to its shortest bond (to Ni)"}}}, "structure": {"cell": {"a": 4.701, "b": 7.21, "c": 9.005, "alpha": 106.45, "beta": 101.19, "gamma": 95.75}, "sites": [["Ni", "2i", 0.0248, 0.1025, 0.2737], ["Ni", "2i", 0.0775, 0.2995, 0.8241], ["Ni", "2i", 0.1775, 0.7042, 0.925], ["Pt", "2i", 0.1155, 0.4953, 0.3634], ["Pt", "2i", 0.2189, 0.8997, 0.4685], ["Pt", "2i", 0.2609, 0.0999, 0.0146], ["Pt", "2i", 0.3231, 0.2993, 0.5751], ["Pt", "2i", 0.3511, 0.497, 0.1112], ["Pt", "2i", 0.4273, 0.7061, 0.6827], ["Pt", "2i", 0.463, 0.8944, 0.2163]], "relaxed_in": "r²SCAN", "starting_structure": "a calculated one from the Alexandria database"}, "ground_state": {"method": "r²SCAN", "program": "our DFT code", "energy_above_hull_meV_per_atom": 39, "magnetic_order": "ferromagnetic"}, "notes_on_the_results": {"notes": ["At Pt1, a coarser mesh of k-points changes the gradient by 8%.", "At Pt2, a coarser mesh of k-points changes the gradient by 5%.", "At Pt3, a coarser mesh of k-points changes the gradient by 6%.", "At Pt4, a coarser mesh of k-points changes the gradient by 14%.", "At Pt6, a coarser mesh of k-points changes the gradient by 9%.", "By Löwdin's projections in our DFT code, Pt3's d orbitals hold 9.00 electrons, and dxy + dx²−y² − (dxz + dyz)/2 − dz² is −0.02, with z along the axis of Vzz; Pt5's d orbitals hold 9.02 electrons, and dxy + dx²−y² − (dxz + dyz)/2 − dz² is −0.11, with z along the axis of Vzz; Pt7's d orbitals hold 9.01 electrons, and dxy + dx²−y² − (dxz + dyz)/2 − dz² is +0.06, with z along the axis of Vzz. These counts move charge from anions to cations, so they compare only between sites with like neighbours, and to about 0.03 electron. A positive imbalance makes Vzz more positive, but uneven p orbitals, which aren't counted, often outweigh it.", "The gradient at Pt1, Pt2, Pt3, Pt4, Pt5, Pt6 and Pt7 is what is left of large parts that cancel.", "The gradient at Ni1, Ni2 and Ni3 is less sure than the known error says. In our repeats of gradients over 0.3 × 10²¹ V/m² that passed our other checks, our DFT code's and VASP's sizes differed by over a quarter at 17 of 48 sites of Ni, against 4% of the sites of most other elements.", "At Ni1, Ni2 and Ni3, a coarser mesh of k-points may change the gradient by up to a quarter, or by 0.04 × 10²¹ V/m² where it is small.", "We haven't compared a gradient at Pt1, Pt2, Pt3, Pt4, Pt5, Pt6 and Pt7 with measurement, so the known error doesn't cover it.", "Where the asymmetry is near 1, Vzz's sign and axis say little.", "The remaining notes are on the crystal's structure and ground state.", "Another structure of this formula, one from Alexandria in space group C2/m, lies 17 meV per atom below the crystal."]}, "run_times": {"this_property": ["Our DFT code, r²SCAN single point with electric field gradients (20 atoms, 768 k-points, spin-polarised): 13 min on 60 vCPUs (Intel Xeon).", "Our DFT code, r²SCAN single point with electric field gradients on a coarser k-mesh as a check (20 atoms, 330 k-points, spin-polarised): 6.2 min on 16 vCPUs (Intel Xeon).", "Our DFT code, r²SCAN single point (20 atoms, 384 k-points, spin-polarised): 15 min on 16 vCPUs (Intel Xeon).", "Together these used 18 vCPU-hours."]}}